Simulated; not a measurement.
{"formula": "Zn2InAl", "space_group": "R-3m", "property": "Bader charges", "method": {"name": "r²SCAN, with Bader's analysis of the density", "program": "our DFT code", "known_error": "In our tests on over 100 crystals, our DFT code's and VASP's mean charges of an element differed by 0.01 e in the median, and by about 0.3 e at most, in perchlorates, where our DFT code's match a calculation with all the electrons."}, "notes": ["A Bader charge is not an oxidation state: in a salt it's usually smaller, and in an alloy it also counts how the atoms share the space.", "Our own script averages the atoms' charges, and gives any maximum of the density on a bond between two like atoms of a non-metal or metalloid to those atoms.", "Electrons between the atoms, as in an electride, count as an atom's unless the density has a maximum there."], "structure": {"cell": {"a": 3.159, "c": 25.038}, "sites": [["Zn", "6c", 0, 0, 0.2443], ["In", "3a", 0, 0, 0], ["Al", "3b", 0, 0, 0.5]], "relaxed_in": "r²SCAN", "starting_structure": "a calculated one from the Alexandria database"}, "values": {"mean_charges_e": {"Zn": -0.42, "In": 0.02, "Al": 0.82}, "mean_basin_volumes_Å3": {"Zn": 18.7, "In": 21.4, "Al": 13.4}}, "ground_state": {"method": "r²SCAN", "program": "our DFT code", "energy_above_hull_meV_per_atom": 119, "magnetic_order": "none"}, "run_times": {"this_property": ["Our DFT code, r²SCAN single point with Bader charges (4 atoms, 3,267 k-points): 33 s on 4 vCPUs (Intel Xeon)."]}}